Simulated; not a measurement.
{"formula": "PrCr4Al8", "space_group": "I4/mmm", "property": "altermagnetism and spin splitting", "method": {"name": "r²SCAN", "program": "our DFT code", "known_error": "Its classing of a given order agreed with a second analysis for all 137 antiferromagnets in our tests, so it is as sure as the calculated order and structure."}, "notes": ["The class leaves out the moments of the 4f electrons that are held in the core, and so holds only while those have no order of their own.", "The remaining notes are on the crystal's structure and ground state.", "Pr is calculated as trivalent, with its 4f electrons held in the core, so their moment and levels are left out. Its PAW file is pslibrary's, regenerated with an added f projector that was set by agreement with VASP.", "r²SCAN puts the magnetic metals Cr, Fe and Co too low in energy beside many of their compounds, so one that has been made can seem unstable, most of all where that element is among its competing phases.", "r²SCAN can give a metal moments that are too large, or that the real one lacks, and can choose the wrong order."], "structure": {"cell": {"a": 9.113, "c": 5.219}, "sites": [["Pr", "2a", 0, 0, 0], ["Cr", "8f", 0.25, 0.25, 0.25], ["Al", "8i", 0.3509, 0, 0], ["Al", "8j", 0.2717, 0.5, 0]], "relaxed_in": "r²SCAN", "starting_structure": "a calculated one from the Materials Project"}, "values": {"is_altermagnet_without_4f_moments": false, "largest_spin_moment_within_a_sphere_without_4f_moments_μB": 2.99, "best_other_order_less_best_altermagnet_meV_per_magnetic_atom": -196}, "ground_state": {"method": "r²SCAN", "program": "our DFT code", "energy_above_hull_meV_per_atom": 7, "magnetic_order_without_4f_moments": "antiferromagnetic"}, "notes_on_the_results": {"notes": ["In the calculated order, spins are opposed in all of the Cr–Cr pairs at 2.61 Å. The real crystal's pattern can be another.", "It isn't an altermagnet, since a translation takes one spin's atoms to the other's, which makes the two spins' bands the same at every k-point. Of the orders that were searched, the best altermagnet lies 196 meV per Cr higher. That compares the best order of each sort on the structure and k-points of the search's rougher runs, and so leaves out what each gains by relaxing."]}}